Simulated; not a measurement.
{"formula": "PbHfBr6", "space_group": "C2/m", "property": "refractive index and optical absorption", "method": {"name": "r²SCAN with spin–orbit coupling, by independent particles, with the shift that would give HSE06's gap without the coupling, and without excitons, local fields or phonons", "program": "dft", "known_error": "In our tests it missed 15 measured gaps of compounds of Tl, Pb or Bi by 0.4 eV on average, mostly too low, and eight refractive indices were 4% too high."}, "notes": ["Each transition is smeared by 0.1 eV, which limits how well an onset is placed.", "Local fields would lower the index and the absorption most for light polarised perpendicular to its layers. In our tests on four layered semiconductors, that index less the one within the layers was 0.2 to 0.6 too high, so a large birefringence may be half the real one, and a small one many times too small or of the wrong sign.", "In our tests on five halides of Tl or Pb, HSE06's gap with the coupling was 0.4 to 1.0 eV narrower than the measured one.", "The remaining notes are on the crystal's structure and ground state.", "The gap of a halide in r²SCAN+rVV10 is typically 25 to 35% too narrow, by our tests.", "With spin–orbit coupling a gap in r²SCAN+rVV10 is usually too narrow, so it needn't be nearer the real one than the gap without."], "values": {"refractive_index_at_long_wavelengths": 2.15, "electronic_permittivity": 4.63, "refractive_index_at_589_nm": 2.28, "refractive_index_at_589_nm_by_polarisation": {"along b": 2.14, "at 22° from c": 2.31, "at 38° from a": 2.38}, "birefringence_at_long_wavelengths": 0.178, "birefringence_at_589_nm": 0.247, "abbe_number": 11, "onset_of_direct_absorption_at_1_per_μm_eV": 3.27, "onset_above_band_gap_eV": 0.0, "onset_of_direct_absorption_at_10_per_μm_eV": 3.46, "direct_absorption_at_589_nm_per_μm": 0, "efficiency_of_an_ideal_solar_cell_0.5_μm_thick_by_direct_absorption_percent": 2.4}, "structure": {"cell": {"a": 7.058, "b": 11.395, "c": 6.878, "beta": 106.67}, "sites": [["Pb", "2a", 0, 0, 0], ["Hf", "2d", 0, 0.5, 0.5], ["Br", "4i", 0.2489, 0, 0.7109], ["Br", "8j", 0.205, 0.3354, 0.7339]], "relaxed_in": "r²SCAN+rVV10", "starting_structure": "a calculated one from the Alexandria database"}, "ground_state": {"method": "r²SCAN+rVV10", "program": "dft", "energy_above_hull_meV_per_atom": 31, "magnetic_order": "none"}, "notes_on_the_results": {"notes": ["Every transition is moved up by 0.55 eV, which without the coupling would make the least direct gap 3.74 eV, as in HSE06. The coupling narrows r²SCAN's least direct gap by 0.47 eV, to 2.72 eV, which the shift makes 3.27 eV. It narrows r²SCAN's band gap by 0.47 eV, and the same change turns the 3.74 eV in HSE06 into 3.27 eV.", "Some polarisation reaches 1 per μm at 3.27 eV, and at 3.37 eV all of them do, a spread of 0.10 eV. The first polarisation lies at 34° from a and the last along b, 90° apart.", "Up to 10 eV, the mean ε₂, smoothed by 0.1 eV, has a peak of 5.8 at 5.0 eV.", "Without the coupling, by the same functional and shift, absorption would reach 1 per μm at 3.74 eV, which is at its band gap of 3.74 eV; the spread between polarisations would be 0.40 eV; the index at 589 nm would be 2.22; the Abbe number would be 14.1; a film's efficiency would be 0.4%."]}, "run_times": {"this_property": ["r²SCAN single point, 2 runs (8 atoms): 9 s (32 k-points) and 30 s (160 k-points) on 4 vCPUs (Intel Xeon).", "r²SCAN single point with band energies, 2 runs (8 atoms, 32 k-points): 20 s (bands at 32 k-points) and 37 s (bands at 64 k-points) on 4 vCPUs (Intel Xeon).", "HSE06 single point with band energies (8 atoms, 3×3×3 k-mesh, bands at 11 k-points): 25 s on 16 vCPUs (Intel Xeon).", "r²SCAN+SOC single point with band energies (8 atoms, 32 k-points, with a search for the band edges over many further k-points): 16 s on 16 vCPUs (Intel Xeon).", "r²SCAN+SOC single point with independent-particle optics (8 atoms, 63 k-points, 1,701-point k-mesh for the optics, 184 bands): 7.1 min on 16 vCPUs (Intel Xeon).", "r²SCAN single point with independent-particle optics (8 atoms, 63 k-points, 1,701-point k-mesh for the optics, 92 bands): 71 s on 16 vCPUs (Intel Xeon).", "r²SCAN single point with independent-particle optics (8 atoms, 64 k-points, 92 bands, k·p interpolation between the k-points): 1.7 min on 4 vCPUs (Intel Xeon).", "Together these used 2.6 vCPU-hours."]}}